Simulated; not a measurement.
{"formula": "Ba4Zn3In", "space_group": "I4/mmm", "property": "plasma frequency and Fermi velocity", "method": {"name": "r²SCAN", "program": "The DFT code and BoltzTraP2 26.3.1", "known_error": "In our tests on 28 metals, its plasma frequencies missed the measured ones by 13% in the median and were mostly too high, most of all in the magnets Fe and FeSn, at 1.7 and 2.6 times the measured."}, "notes": ["BoltzTraP2 interpolated the bands from 1237 irreducible k-points. The sums over the Fermi surface are at 300 K, without spin–orbit coupling. The plasma frequency is Drude's, unscreened. All electrons are taken to have one mean free path λ, which isn't calculated. Correlations that make electrons heavier are left out."], "structure": {"cell": {"a": 5.852, "c": 16.514}, "sites": [["Ba", "8g", 0, 0.5, 0.1276], ["Zn", "2a", 0, 0, 0], ["Zn", "4e", 0, 0, 0.2507], ["In", "2b", 0, 0, 0.5]], "relaxed_in": "r²SCAN", "starting_structure": "a calculated one from the Alexandria database"}, "values": {"plasma_frequency_eV": 3.62, "rms_fermi_velocity_1e5_m_per_s": 5.1, "resistivity_times_mean_free_path_1e-16_ohm_m2": 20.3, "lowest_plasma_frequency_eV": 3.49, "highest_plasma_frequency_eV": 3.68, "resistivity_times_mean_free_path_along_best_axis_1e-16_ohm_m2": 19.5, "resistivity_times_mean_free_path_along_worst_axis_1e-16_ohm_m2": 22.1}, "ground_state": {"method": "r²SCAN", "program": "dft", "energy_above_hull_meV_per_atom": 51, "magnetic_order": "none"}, "notes_on_the_results": {"notes": ["The plasma frequency is 3.68 eV in the ab plane and 3.49 along c, with a root mean square of 3.62.", "The resistivity times λ is 19.5 × 10⁻¹⁶ Ω m² in the ab plane and 22.1 along c, with a harmonic mean of 20.3."]}, "run_times": {"this_property": ["r²SCAN single point with band energies (8 atoms, 147 k-points, bands at 34 k-points): 15 s on 4 vCPUs (AMD EPYC).", "r²SCAN single point with band energies, 8 runs (8 atoms, 147 k-points): from 11 s (bands at 87 k-points) to 77 s (bands at 1,237 k-points) on 16 vCPUs, summing to 4.0 min.", "BoltzTraP2, band interpolation and Boltzmann transport, 5 runs (8 atoms, 6 bands): from 3 s (34 irreducible k-points) to 12 s (1,237 irreducible k-points) on 4 vCPUs (Intel Xeon), summing to 28 s.", "Together these used 66 vCPU-minutes."]}}